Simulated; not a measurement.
{"property": "capture of carriers at a defect's level", "host": "polar orthorhombic HfO₂", "formula": "HfO2", "space_group": "Pca2_1", "defect": "Mg on a site of Hf", "symbol": "Mg_Hf", "level": "(-1/-2)", "series": ["Capture at the levels of Mg_Hf in polar orthorhombic HfO₂", "Capture at the (-1/-2) level of Mg_Hf in polar orthorhombic HfO₂, alone and with a neighbouring defect", "Capture at the (-1/-2) level of defects on a site of Hf in polar orthorhombic HfO₂", "Capture at the (-1/-2) level of Mg on a cation's site, in several hosts"], "method": "Every value is calculated by DFT, and not measured, in our plane-wave PAW DFT code. Each is under its method's name: the screened hybrid HSE06; DD-r²SCAN, which is r²SCAN with a share of 1/ε∞ = 0.212 of unscreened exact exchange; the middle-range hybrid HISS; or plain r²SCAN, whose gap is too narrow. The cell has 144 sites, on r²SCAN's lattice, with one mean-value k-point and smooth cutoffs centred on 510 eV (HSE06 and HISS) and 540 eV (DD-r²SCAN and r²SCAN). Each charge's start came from a search of many sites, shapes and spins in r²SCAN and HSE06, on an earlier build. HSE06 relaxed those starts. To find two states that a downhill path joins, one charge's structure is then given the other charge and relaxed. Each method relaxed both states at those spins, and followed each along the line through the minima, with closed shells kept unpolarised. Lower electronic states were searched for at both minima's structures, and not at the other points. The points take a looser SCF tolerance than the default, which moved a test's energy by under 0.2 meV. Where the carrier leaves its orbital on the defect, the difference of the two curves is extended as a straight line. Levels have Kumagai and Oba's correction (Phys. Rev. B 89, 195205), and count from that method's own band edges. The ions beyond the cell are added, as a second vibration that a point charge displaces, to the relaxation energies, Huang–Rhys factors, light, barriers and cross-sections. Cross-sections follow Alkauskas, Yan and Van de Walle (Phys. Rev. B 90, 075202), on each method's anharmonic curves. All take HSE06's electron–phonon coupling with the bands within 26 meV of the edge, uncorrected for the cell's charge, and a point charge's Sommerfeld factor at HSE06's harmonic mean mass. That analysis is by our own code. There is no spin–orbit coupling, dispersion term, vibrational entropy or narrowing of the gap by vibrations.", "lab_check": {"result": "This kind missed most of the marks that were set before it was compared with measurements. Only its levels passed. The figures are HSE06's, mostly for Si, Ge and GaN, and no gate oxide or silicon nitride was checked.", "levels": "Passed in HSE06 and DD-r²SCAN, and missed in the other two. 55 of 57 were found, and missed by 0.13 eV on average (10% of the gap), and by up to 0.67. DD-r²SCAN's missed by 0.13, HISS's by 0.18 and r²SCAN's by 0.28. Differences within a host missed by 0.14 eV, which is 90% of their mean size, though those over 0.2 eV had the right sign in 93% of pairs. The only three in oxides (Ga₂O₃ and ZnO) were all about 0.4 eV too shallow (34 to 71% of their depth). HSE06's gaps of GaN and AlN are 8% too narrow, and the other hybrids' 5 to 16% too wide. Oxides' gaps may be further off.", "relaxation_energies": "Missed. 20 were too large by 0.17 eV on average (53% of the measured mean), as an offset and not a factor, and the other hybrids' were larger still. In GaN about 0.07 eV of that comes from how the measured ones are defined. Changes within a host were good to 28%, and those over 0.1 eV had the right sign in 96% of pairs. Ten phonon energies were 37% too low, largely as they leave out the ions beyond the cell.", "light": "Missed. All 16 energies were too low, by 0.45 eV on average (17%; DD-r²SCAN's missed by 12% and HISS's by 11%) and by up to 1.3 in ZnO, though changes over 0.2 eV within a host all had the right sign. Ten widths in GaN were within 11% on average, but their order was unreliable.", "cross_sections": "Missed badly. 30 of 44 got a value. The 16 that release under three times their relaxation energy were off by a median factor of 10, and by up to 10⁵. The other 14 were off by a median factor of about 6,000, and by up to 10¹⁰ or more, nearly all too low, as were all 7 at attractive centres.", "barriers": "Missed. The cross-sections' own had a value for only 11, which missed by 0.02 eV on average, or as much as their size. Of the 16 classical barriers on the curves, 8 were under 0.1 eV, and the rest were 0.12 to 2.3 eV. So a high barrier or a small cross-section here doesn't show that the real capture is slow."}, "known_error": "A random sample, of 69 levels of 25 defects, was repeated in HSE06 in a cell about twice as large, at one k-point. In gaps over 2 eV the levels moved by 0.3% of the gap on average, the relaxation energies by 1.5% of their mean and the barriers by 5% of theirs. In narrower gaps those were 1.3%, 7% and 27%, the last mostly in a few cases. Cross-sections typically moved under twofold, but at worst by over 10⁵ (in Ge). By the later, fuller set of those repeats, about one in nine distances between the minima, and one in seven Huang–Rhys factors, moved by 10% or more. Searching 26 crossings in all coordinates changed their barriers by about 20% of their mean, and lowered 5 by over 0.1 eV. In a small cell, VASP's HSE06 repeated 172 sums of the two relaxation energies to 0.3% of their mean in the wider gaps, and to 0.5% in the narrower. In one more it ended in another electronic state, and was 55% higher. A barrier that rests on an extended curve is rough. Searching 61 defects again, with three times the random moves, found a lower state at 7 of their 183 stable charges (4%).", "definitions": "Q is the mass-weighted distance along the straight line from the higher charge's minimum (x = 0) to the lower's (x = 1). A charge's relaxation energy is its energy at the other's structure above its own minimum. Its phonon energy is from the cell's curvature along Q about that minimum, and its Huang–Rhys factor counts the phonons in its relaxation. A barrier on the curves is the least classical energy at which the two states meet, with the carrier at its band's edge. Tunnelling or a crossing off the line can make a real activation energy far lower, and a repulsive centre's field adds to it. Marcus's is (released − λ)²/4λ, for the mean relaxation energy λ, where the two are within twofold. A capture is inverted if it releases more than the final charge's relaxation energy. Light's energies are vertical ones, between the level and that band's edge. They're given where they lie in the gap and both charges keep the carrier on the defect, and don't show that it glows. A width is at half height, for a Gaussian. It takes one vibration along the line for all those in the cell, and so is narrower than they would give wherever soft and stiff ones both take part. A cross-section is for direct capture by many phonons alone, into one final structure, and is the coefficient over √(3kT/m), with the density-of-states mass. It leaves out capture through excited or hydrogen-like states, other vibrations, Auger capture and light, so a real one can be far larger. The carrier is taken to be in its band, though many oxides trap holes by themselves. A host's atom between the sites, with an empty site beside it, has sometimes just swung aside by about 1 Å, with its bonds whole. A small v is a vacancy.", "notes_with_values_in_HSE06_unless_they_name_another_method": ["Some of these results are doubtful; see the notes after them."], "band_gap_eV": {"HSE06": 6.09, "DD-r²SCAN": 6.88, "HISS": 6.97, "r²SCAN": 4.94}, "level_above_valence_band_eV": {"HSE06": 1.13, "DD-r²SCAN": 1.6, "HISS": 1.71, "r²SCAN": 0.44}, "distance_between_the_minima_u½Å": {"HSE06": 3.06, "DD-r²SCAN": 3.16, "HISS": 3.21, "r²SCAN": 2.65}, "longest_move_of_an_atom_Å": {"HSE06": 0.16, "DD-r²SCAN": 0.17, "HISS": 0.18, "r²SCAN": 0.13}, "part_of_each_relaxation_energy_from_ions_beyond_the_cell_eV": 0.29, "states": [{"charge": -1, "net_spin_μB": 1, "structure_in_HSE06": "One Mg lies on a 7-fold site of Hf, with 7 O at 2.09 to 2.50 Å.", "relaxation_is_a_rough_one_from_an_extended_curve_in": "HSE06 and r²SCAN", "relaxation_energy_eV": {"HSE06": 1.21, "DD-r²SCAN": 1.31, "HISS": 1.5, "r²SCAN": 0.83}, "phonon_energy_meV": {"HSE06": 29, "DD-r²SCAN": 30, "HISS": 31, "r²SCAN": 27}, "Huang_Rhys_factor": {"HSE06": 35.0, "DD-r²SCAN": 38.0, "HISS": 43.0, "r²SCAN": 24.0}}, {"charge": -2, "net_spin_μB": 0, "structure_in_HSE06": "One Mg lies on a 7-fold site of Hf, with 7 O at 2.05 to 2.52 Å.", "relaxation_energy_eV": {"HSE06": 1.42, "DD-r²SCAN": 1.48, "HISS": 1.56, "r²SCAN": 1.18}, "phonon_energy_meV": {"HSE06": 34, "DD-r²SCAN": 34, "HISS": 34, "r²SCAN": 34}, "Huang_Rhys_factor": {"HSE06": 37.0, "DD-r²SCAN": 39.0, "HISS": 40.0, "r²SCAN": 30.0}}], "electron_capture": {"reaction": "Mg_Hf(-1) + e⁻ → Mg_Hf(-2)", "centre": "repulsive", "energy_released_eV": {"HSE06": 4.96, "DD-r²SCAN": 5.28, "HISS": 5.26, "r²SCAN": 4.5}, "barrier_on_the_curves_eV": {"DD-r²SCAN": "over 2.5", "HISS": "over 2.5"}, "Marcus's_barrier_eV": {"HSE06": "over 2.5", "DD-r²SCAN": "over 2.5", "HISS": 2.27, "r²SCAN": "over 2.5"}, "emitted_light_eV": {"HSE06": 3.54, "DD-r²SCAN": 3.79, "HISS": 3.7, "r²SCAN": 3.32}, "its_width_at_0_K_eV": {"HSE06": 0.57, "DD-r²SCAN": 0.57, "HISS": 0.58, "r²SCAN": 0.55}, "absorbed_light_that_frees_the_carrier_eV": {"DD-r²SCAN": 6.59, "HISS": 6.75}, "doubts_on_the_cross_section": "In HSE06 the capture releases over three times its relaxation energy, where one vibration gives far too little, and other routes usually take over.", "direct_multiphonon_cross_section_at_300_K_cm²": {"HSE06": "under 1e-24", "DD-r²SCAN": "under 1e-24", "HISS": "under 1e-24", "r²SCAN": "under 1e-24"}, "in_HSE06": {"coupling_eV_per_u½Å": 0.0099, "coupling_taken_at": "Mg_Hf(-1)", "Sommerfeld_factor_at_300_K": 0.011}}, "hole_capture": {"reaction": "Mg_Hf(-2) + h⁺ → Mg_Hf(-1)", "centre": "attractive", "energy_released_eV": {"HSE06": 1.13, "DD-r²SCAN": 1.6, "HISS": 1.71, "r²SCAN": 0.44}, "barrier_rests_on_an_extended_curve_in": "HSE06, DD-r²SCAN, HISS and r²SCAN", "barrier_on_the_curves_eV": {"HSE06": 0.0, "DD-r²SCAN": 0.01, "HISS": 0.01, "r²SCAN": 0.05}, "Marcus's_barrier_eV": {"HSE06": 0.01, "DD-r²SCAN": 0.01, "HISS": 0.01, "r²SCAN": 0.08}, "emitted_light_eV": {"DD-r²SCAN": 0.29, "HISS": 0.22}, "absorbed_light_that_frees_the_carrier_eV": {"HSE06": 2.55, "DD-r²SCAN": 3.08, "HISS": 3.27, "r²SCAN": 1.62}, "doubts_on_the_cross_section": "A value over 1.2e-14 cm² passes what s-wave scattering allows at 300 K, so it only shows that the capture is very fast.", "direct_multiphonon_cross_section_at_300_K_cm²": {"HSE06": 7e-13, "DD-r²SCAN": 5.7e-13, "HISS": 6.1e-13, "r²SCAN": 1e-13}, "its_range_among_the_hybrids_in_decades": 0.1, "in_HSE06": {"coupling_eV_per_u½Å": 0.032, "coupling_taken_at": "Mg_Hf(-1)", "Sommerfeld_factor_at_300_K": 21.0, "coefficient_at_300_K_cm³_per_s": 4.4e-06, "cross_section_cm²": {"150 K": 1.6e-12, "450 K": 4.1e-13}, "its_activation_energy_near_300_K_eV": -0.03}}, "agreement_between_methods": {"the_level_lies": {"in the gap's lower half": "HSE06, DD-r²SCAN, HISS and r²SCAN"}, "the_lower_barrier_on_the_curves_is": {"the hole's": "HSE06, DD-r²SCAN, HISS and r²SCAN"}, "the_electron's_capture_is": {"inverted": "HSE06, DD-r²SCAN, HISS and r²SCAN"}, "the_hole's_capture_is": {"not inverted": "HSE06 and r²SCAN", "inverted": "DD-r²SCAN and HISS"}, "range_of_λ_among_the_hybrids_as_percent_of_its_mean": 15}, "atoms_in_HSE06": {"orbital_that_takes_the_carrier": "By Löwdin's projections at x = 0.5 and one k-point, which can make like atoms differ, it has 68% on O2 (mostly p) and 7% on O8 (mostly p), and 3% on the half of the atoms that is furthest from the defect.", "bonds_and_near_distances_that_change_most_Å_from_-1_to_-2": ["Hf2–O2 2.265 → 2.061", "Hf1–O2 2.248 → 2.050", "O9–Hf1 2.198 → 2.344", "O3–Mg1 2.119 → 2.242", "O6–Mg1 2.215 → 2.327", "O10–Hf2 2.064 → 2.160"], "columns": "atom | place at x = 0, in Å from the defect's middle | move to x = 1, in Å | moments at x = 0 and 1, in μB | Bader charges likewise", "nearest_atoms": ["Mg1 | 0.00 0.00 0.00 | 0.07 0.14 -0.03 | 0.01 0.00 | 1.77 1.77", "O1 | 1.51 -0.92 1.11 | 0.01 0.01 0.00 | 0.00 0.00 | -1.42 -1.42", "O2 | 0.98 1.64 -0.87 | 0.03 0.12 0.00 | 0.80 0.00 | -0.88 -1.42", "O3 | -1.16 -1.34 1.17 | 0.01 0.01 -0.01 | 0.00 0.00 | -1.42 -1.41", "O4 | -0.46 1.07 1.78 | 0.00 0.01 0.01 | 0.01 0.00 | -1.40 -1.41", "O5 | -1.62 1.09 -0.88 | -0.04 0.00 -0.01 | 0.04 0.00 | -1.39 -1.41", "O6 | -1.01 -1.37 -1.42 | -0.01 0.00 -0.01 | 0.00 0.00 | -1.43 -1.42", "O7 | 1.75 -1.01 -1.48 | 0.02 -0.01 0.00 | 0.02 0.00 | -1.38 -1.38", "O8 | 3.52 1.07 -0.86 | 0.10 -0.02 0.00 | 0.06 0.00 | -1.36 -1.39", "Hf1 | 0.42 2.76 -2.74 | 0.03 -0.07 0.13 | 0.01 0.00 | 2.77 2.77", "Hf2 | 2.77 2.78 -0.09 | -0.09 -0.07 -0.04 | 0.00 0.00 | 2.77 2.76", "O9 | -1.14 3.73 -3.94 | -0.02 0.01 0.00 | 0.00 0.00 | -1.40 -1.40", "O10 | 4.11 3.75 1.14 | -0.01 -0.02 -0.01 | 0.00 0.00 | -1.39 -1.40"]}, "curves_in_HSE06": {"columns": "x | Q in u½Å | the cell's energy in eV above its own minimum, of Mg_Hf(-1) | of Mg_Hf(-2). Brackets mark a point that the curve leaves out, as one charge's electrons are changing their state there or before it, and a dash one that wasn't obtained.", "points": ["-1.64 | -5.03 | 2.605 | 6.823", "-1.20 | -3.69 | 1.401 | 4.885", "-0.79 | -2.41 | 0.599 | 3.315", "-0.38 | -1.16 | 0.140 | 2.055", "0.00 | 0.00 | 0.000 | 1.124", "0.25 | 0.77 | 0.060 | 0.652", "0.50 | 1.53 | 0.239 | 0.299", "0.75 | 2.30 | 0.523 | 0.077", "1.00 | 3.06 | (0.834) | 0.000", "1.34 | 4.10 | (1.052) | 0.156", "1.66 | 5.08 | – | 0.620", "1.97 | 6.04 | – | 1.423", "2.28 | 6.99 | – | 2.626"]}, "host_crystal": {"primitive_cell_Å": ["0.0000 5.0301 0.0000", "0.0000 0.0000 5.0588", "5.2461 0.0000 0.0000"], "supercell_matrix": [[-2, 1, -1], [1, -2, -1], [-1, -2, 1]], "nearest_image_Å": 12.4, "means_over_directions_in_r²SCAN": {"optical_permittivity": 4.71, "static_permittivity": 21.6, "mean_longitudinal_optical_phonon_meV": 81}, "masses_of_one_band_and_valley_in_HSE06": {"electron": {"density_of_states": 1.9, "harmonic_mean": 1.8}, "hole": {"density_of_states": 3.5, "harmonic_mean": 1.9}}}, "notes_on_the_results": {"notes_with_values_in_HSE06_unless_they_name_another_method": ["Mg_Hf(-1) is never the lowest charge (a negative U), by at least 0.29 eV: 0 and -2 are equal at 1.41 eV from the valence band's edge.", "In DD-r²SCAN the carrier changes its orbital on the defect between the minima. The curves keep to one orbital, so barriers beyond that change are less sure."]}, "run_times": ["HSE06 relaxation and search for lower electronic states in our DFT code, 3 runs (144 atoms): 28 to 45 s each on one H100.", "HSE06 in our DFT code: both charges' relaxations, the points of both curves, and the searches for lower electronic states (144 atoms): 223 s on one H100.", "HSE06 relaxation of the perfect supercell, and band edges in the primitive cell, in our DFT code (144 atoms): 20 s on one H200.", "HSE06 electron–phonon couplings with the band edges in our DFT code (144 atoms): 199 s on one H100.", "DD-r²SCAN in our DFT code: both charges' relaxations, the points of both curves, and the searches for lower electronic states (144 atoms): 288 s on one H100.", "DD-r²SCAN relaxation of the perfect supercell, and band edges in the primitive cell, in our DFT code (144 atoms): 23 s on one H200.", "HISS in our DFT code: both charges' relaxations, the points of both curves, and the searches for lower electronic states (144 atoms): 309 s on one H100.", "HISS relaxation of the perfect supercell, and band edges in the primitive cell, in our DFT code (144 atoms): 46 s on one H200.", "r²SCAN in our DFT code: both charges' relaxations, the points of both curves, and the searches for lower electronic states (144 atoms): 1,143 s on 32 vCPUs (AMD EPYC 9755).", "r²SCAN relaxation of the perfect supercell, and band edges in the primitive cell, in our DFT code (144 atoms): 34 s on 32 vCPUs (AMD EPYC)."]}